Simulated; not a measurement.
{"conductor": "Al3Sc (L12)", "grain_boundary": "asymmetric 50.1° boundary (2 -3 0)/(-2 8 -7) (Σ39)", "series": ["Asymmetric high-angle grain boundaries in Al3Sc (L12)", "The asymmetric 50.1° boundary (2 -3 0)/(-2 8 -7) (Σ39) in cubic conductors"], "method_of_the_energies": "Plane-wave PAW DFT in our DFT code, at 0 K, without vibrations or spin–orbit coupling. The periodic cell has 332 atoms, and two boundaries about 16 Å apart, which an inversion makes alike. r²SCAN relaxed its atoms (to 0.015 eV/Å, on a coarser mesh, and without the program's test for saddles) and its third vector. The energies are single points on a mesh of 12 k-points in the whole zone, in a single layer along the normal, with a Gaussian smearing of 0.15 eV extrapolated to none, and with the search for lower electronic states on. Those in PBEsol and RPBE are on r²SCAN's structures, scaled evenly to each method's own bulk volume. The plane waves fade out smoothly around 450 eV in r²SCAN, 450 eV in PBEsol and 450 eV in RPBE. The boundary's energy is the excess over the perfect crystal, on the same k-points in the plane, so that much of their error cancels.", "method_of_the_resistance": "Landauer transmission at zero bias between two semi-infinite perfect crystals, from plane-wave PAW DFT in our DFT code, in r²SCAN, PBEsol and LAK (the meta-GGA of Lebeda, Aschebrock and Kümmel), all on one structure. The junction's potential comes from a slab of 484 atoms, with about 15 Å or more of each crystal, k-points that span 38 Å or more, a Gaussian smearing of 0.1 eV and no search for lower electronic states. Each crystal's potential comes from a bulk run of its own. The plane waves fade out smoothly around 330 eV in r²SCAN, 300 eV in PBEsol and 570 eV in LAK. The conductance per area, G, is averaged over the electrons' energies at 300 K, with the atoms at rest, and is summed over 34 inequivalent k-points in r²SCAN, on a fixed mesh of 8×8. With G₁ and G₂ the perfect crystals' ballistic conductances, the specific resistance is 1/G − (1/G₁ + 1/G₂)/2, a formula that takes the arriving electrons' directions to be randomised. 1 fΩ m² is 10⁻¹⁵ Ω m². The junction is one boundary of the periodic cell, cut midway to the next on each side, and not relaxed again. The program's second, refined self-consistent run was left out.", "structure_found_by": "Learned potentials only proposed the structures. 4 independent searches, and one more from their best, made 13,450 trials on the learned NEP89 and PET-MAD-XS, many with annealing, that varied the grains' slide and the boundary's number of atoms, and exchanged unlike atoms, at the crystal's own composition. The learned PET-MAD ranked the best, and another learned potential annealed the lowest again. r²SCAN relaxed 21 candidates, and this is the lowest that ended soundly, as the relaxation's mesh ranked them. No larger repeat was tried, and the search kept the boundary to a layer about 10 Å thick.", "tests": "These tests began from our usual meshes, which have a single layer of k-points along the normal. We tested one randomly drawn high-angle boundary in each of nine conductors, in r²SCAN. Grains about 1.7 times as thick changed the energy by at most 3%. Outside MoSi2, they changed the resistance by 4% in Cu and by under 2% in the rest. In six, 18 Å of each crystal in place of 11, and a finer sum over k-points, each changed the resistance by under 1%. MoSi2's changed by 7% with a longer slab and by 2% with a finer sum. Searches twice as long, from other seeds, changed the energy by at most 1.9% for eight boundaries in elemental metals and eight in compounds, but two of their resistances by 5 and 9%. For one boundary each in CoAl, RhAl, IrAl, NiSi and NiSi2, 22 Å of each crystal in place of 15 changed the resistance by at most 0.4%, though a crystal's potential had strayed by up to 0.5 eV. On 15 ordered grain boundaries in 11 conductors, 25 Å of each crystal in the slab changed the resistance by at most 0.5%. As a second code, SIESTA with TBtrans repeated 21 of our smaller general boundaries and faults in PBEsol, on the same structures and by the same formula. Of those, 9 had guests, and all were drawn at random. Our DFT code's whole resistance differed from SIESTA's by a median 0.9%, and by at most 19%.", "lab_check": "We found no usable measurement of the resistance of a boundary or fault in such a compound. On elemental metals' clean boundaries this method missed its lab check, as in earlier studies, since real polycrystals resisted up to several times as much. These energies haven't been compared with measurements.", "geometry": {"chosen": "At random, from the boundaries with unlike planes on the two sides that fit a small periodic cell, are turned by over 15° and lie over 10° from a symmetric one, leaving out those near Σ3 to Σ11. It stands for a general boundary, but isn't a draw from a real film's.", "lower grain": {"plane": "(2 -3 0)", "along_x": "[0 0 -1]"}, "upper grain": {"plane": "(-2 8 -7)", "along_x": "[-1 -2 -2]"}, "disorientation_deg": 50.1, "that_smallest_equivalent_rotation's_axis_from_the_boundary's_normal_deg": 90, "sigma": 39, "largest_strain_of_either_grain_in_the_plane_percent": 0.0, "r²SCAN_lattice_constants_A": [4.087, 4.087, 4.087]}, "energy_J_m2": {"r²SCAN": 1.18, "PBEsol": 1.16, "RPBE": 0.99}, "resistance": {"r²SCAN": {"specific_resistance_fOhm_m2": 1.8, "conductance_per_fOhm_m2": 0.2808, "perfect_crystal's_ballistic_conductance_per_fOhm_m2": {"lower grain": 0.57, "upper grain": 0.568}, "percent_of_channels_reflected": {"lower grain": 50.8, "upper grain": 50.5}, "percent_that_must_reflect_for_want_of_a_channel_at_the_same_wavevector_of_this_cell": {"lower grain": 6.0, "upper grain": 6.0}, "change_in_the_resistance_on_every_other_k_point_percent": 0.5}, "PBEsol": {"specific_resistance_fOhm_m2": 1.77, "conductance_per_fOhm_m2": 0.2838, "perfect_crystal's_ballistic_conductance_per_fOhm_m2": {"lower grain": 0.573, "upper grain": 0.569}, "percent_of_channels_reflected": {"lower grain": 50.5, "upper grain": 50.1}, "percent_that_must_reflect_for_want_of_a_channel_at_the_same_wavevector_of_this_cell": {"lower grain": 6.0, "upper grain": 6.0}, "change_in_the_resistance_on_every_other_k_point_percent": 0.7}, "LAK": {"specific_resistance_fOhm_m2": 1.83, "conductance_per_fOhm_m2": 0.2783, "perfect_crystal's_ballistic_conductance_per_fOhm_m2": {"lower grain": 0.569, "upper grain": 0.567}, "percent_of_channels_reflected": {"lower grain": 51.1, "upper grain": 51.0}, "percent_that_must_reflect_for_want_of_a_channel_at_the_same_wavevector_of_this_cell": {"lower grain": 6.0, "upper grain": 6.0}, "change_in_the_resistance_on_every_other_k_point_percent": 0.3}}, "its_range_across_methods_as_percent_of_their_mean": 3.4, "resistivity_that_one_such_boundary_across_a_line_every_10_nm_would_add_uOhm_cm": {"r²SCAN": 18.0, "PBEsol": 17.7, "LAK": 18.3}, "resistance_over_that_of_a_wall_that_scatters_every_electron_at_random": {"r²SCAN": 1.0, "PBEsol": 1.0, "LAK": 1.0}, "copper_by_the_same_methods": {"of": "the same boundary", "specific_resistance_fOhm_m2": {"r²SCAN": 0.241, "PBEsol": 0.239, "LAK": 0.248}, "this_one's_over_that": {"r²SCAN": 7.5, "PBEsol": 7.4, "LAK": 7.4}}, "another_form_of_this_boundary": {"about": "In r²SCAN, the highest form on which one of the searches ended, as the relaxation's mesh ranked them.", "energy_J_m2": 1.18, "specific_resistance_fOhm_m2": 1.89}, "the_boundary": {"about": "In r²SCAN, against the perfect crystal with as many atoms. An atom is disturbed if its dozen or so nearest neighbours lie, as a root mean square, over 0.29 Å from their places on either side, where one of the wrong element counts as missing.", "repeat's_area_A2": 180.6, "excess_volume_A3_per_A2": 0.43, "disturbed_atoms_per_nm2": 32.7, "thickness_of_their_layer_A": 6.7, "change_in_pairs_within_3.49_A_per_nm2": {"Al–Al": -6.1, "Al–Sc": -8.3, "Sc–Sc": 1.1}, "shortest_distances_A": {"Al–Al": {"here": 2.48, "in_the_bulk": 2.89}, "Al–Sc": {"here": 2.75, "in_the_bulk": 2.89}, "Sc–Sc": {"here": 3.01, "in_the_bulk": 4.09}}, "roomiest_hole's_distance_to_its_atoms_A": {"here": 2.41, "in_the_bulk": 2.04}}, "structure": {"repeat_in_the_plane_A": [[12.2598, 0.0, 0.0], [-4.0866, 14.7345, 0.0]], "lower_crystal": {"fills_the_heights_below_A": -0.283, "vectors_A": [[-4.0866, 0.0, 0.0], [0.0, -14.7345, 0.0], [0.0, -5.6671, 1.1334]], "atoms_A": [["Sc", 8.173, 13.034, -1.133], ["Al", 6.13, 14.168, -2.834], ["Al", 6.13, 14.734, 0.0], ["Al", 8.173, 15.868, -1.7]]}, "atoms_between_A": [["Sc", -0.007, 7.365, -0.011], ["Al", 10.222, -0.009, 0.0], ["Al", 2.038, 0.009, 0.0], ["Al", 6.13, 0.0, 0.0], ["Sc", 4.087, 7.367, 0.0], ["Sc", 8.18, 7.37, 0.011], ["Al", 6.135, 11.903, 0.541], ["Al", 2.047, 11.901, 0.543], ["Al", -2.052, 11.908, 0.551], ["Al", 8.173, 4.534, 0.589], ["Al", 4.086, 4.534, 0.597], ["Al", 0.003, 4.532, 0.599], ["Al", -2.04, 9.072, 1.091], ["Al", 6.138, 9.071, 1.121], ["Al", 2.037, 9.064, 1.125], ["Sc", 4.078, 1.704, 1.154], ["Sc", 8.175, 1.704, 1.155], ["Sc", 0.001, 1.7, 1.171], ["Al", -0.009, 13.606, 1.675], ["Al", 4.091, 13.605, 1.69], ["Al", 8.166, 13.597, 1.691], ["Al", 2.037, 6.23, 1.711], ["Al", 6.136, 6.235, 1.722], ["Al", 10.23, 6.243, 1.743], ["Sc", 0.005, 10.783, 2.231], ["Sc", 4.098, 10.769, 2.244], ["Sc", 8.166, 10.764, 2.26], ["Al", 6.113, 3.404, 2.312], ["Al", 10.226, 3.395, 2.313], ["Al", 2.049, 3.402, 2.322], ["Al", 4.086, 7.945, 2.804], ["Al", 6.119, 0.575, 2.822], ["Al", 2.033, 0.573, 2.845], ["Al", 8.19, 7.924, 2.848], ["Al", 10.207, 0.569, 2.858], ["Al", 0.006, 7.93, 2.861], ["Al", 6.11, 12.495, 3.362], ["Al", 2.068, 12.486, 3.376], ["Sc", 8.191, 5.081, 3.424], ["Sc", 4.088, 5.147, 3.443], ["Al", -2.068, 12.437, 3.45], ["Sc", 0.006, 5.078, 3.463], ["Al", -2.01, 9.568, 3.858], ["Al", 2.028, 9.655, 3.96], ["Al", 8.163, 2.267, 3.968], ["Al", 6.154, 9.644, 3.969], ["Al", 4.057, 2.298, 4.036], ["Al", 0.038, 2.272, 4.058], ["Sc", -0.032, 14.161, 4.468], ["Sc", 8.144, 14.192, 4.517], ["Al", 2.006, 6.831, 4.519], ["Sc", 4.08, 14.204, 4.556], ["Al", 10.237, 6.744, 4.618], ["Al", 6.195, 6.83, 4.634], ["Al", 0.143, 11.378, 5.029], ["Al", 4.13, 11.368, 5.099], ["Al", 6.086, 3.967, 5.126], ["Al", 8.026, 11.401, 5.149], ["Al", 2.074, 3.985, 5.216], ["Al", 10.244, 3.952, 5.258], ["Sc", 4.102, 8.532, 5.536], ["Al", 6.061, 1.167, 5.593], ["Sc", 8.308, 8.566, 5.666], ["Al", 10.236, 1.135, 5.671], ["Al", 2.055, 1.157, 5.753], ["Sc", -0.1, 8.589, 5.829], ["Al", 8.106, 5.602, 6.225], ["Al", 6.043, 12.905, 6.252], ["Al", -2.04, 10.629, 6.262], ["Al", 2.04, 13.118, 6.271], ["Al", 4.248, 5.792, 6.367], ["Al", -0.086, 5.637, 6.395], ["Al", -2.221, 13.227, 6.413], ["Sc", 8.128, 2.75, 6.764], ["Al", 2.319, 10.44, 6.834], ["Al", 6.061, 10.179, 6.888], ["Sc", 0.065, 2.702, 7.028], ["Sc", 4.158, 2.886, 7.077], ["Al", 1.983, 7.318, 7.132], ["Al", 4.032, -0.001, 7.177], ["Al", 7.831, 14.432, 7.504], ["Al", 9.874, 6.951, 7.641], ["Al", 8.922, 0.117, 7.799], ["Al", 2.047, 4.712, 7.85], ["Sc", -0.133, 11.886, 7.866], ["Sc", 6.665, 7.469, 7.943], ["Al", 6.357, 1.024, 8.275], ["Al", 10.278, 4.273, 8.294], ["Al", 4.029, 8.515, 8.326], ["Al", -1.532, 9.415, 8.36], ["Sc", 8.431, 11.318, 8.438], ["Al", 1.079, 9.38, 8.804], ["Al", 7.668, 4.828, 8.847], ["Al", 5.695, 12.261, 8.862], ["Al", 4.872, 5.564, 9.041], ["Sc", 2.937, 13.022, 9.113], ["Sc", 1.788, 0.293, 9.284], ["Al", -0.339, 7.306, 9.413], ["Al", 11.23, 1.353, 9.529], ["Al", 0.392, 14.113, 9.553], ["Al", 2.292, 6.671, 9.6], ["Al", 8.787, 8.566, 9.739], ["Al", 6.298, 9.614, 9.804], ["Sc", 8.481, 2.214, 9.864], ["Al", 5.697, 3.088, 9.948], ["Al", 3.59, 10.465, 10.118], ["Al", 0.227, 4.779, 10.153], ["Sc", 2.977, 3.96, 10.372], ["Al", -1.813, 12.375, 10.39], ["Al", 7.791, 13.384, 10.44], ["Al", 1.024, 11.444, 10.44], ["Sc", 9.776, 5.956, 10.628], ["Al", 5.046, 14.279, 10.714], ["Al", 7.01, 6.812, 10.748], ["Al", 6.453, 0.467, 11.03], ["Sc", 4.389, 7.804, 11.058], ["Al", 3.678, 1.394, 11.21], ["Sc", -1.097, 9.689, 11.225], ["Al", 1.664, 8.759, 11.317], ["Al", 0.969, 2.28, 11.325], ["Al", 8.438, 10.722, 11.479], ["Al", 10.472, 3.324, 11.544], ["Sc", 5.729, 11.663, 11.717], ["Al", 7.751, 4.243, 11.724], ["Al", 5.027, 5.153, 11.96], ["Al", 3.011, 12.562, 11.974], ["Al", 2.313, 6.109, 12.22], ["Sc", 0.275, 13.522, 12.237], ["Al", -2.461, 14.423, 12.264], ["Al", -0.415, 7.065, 12.297], ["Sc", 11.158, 0.663, 12.441], ["Al", 9.109, 8.044, 12.472], ["Al", 6.415, 8.994, 12.665], ["Al", 8.457, 1.616, 12.695], ["Sc", 5.721, 2.54, 12.894], ["Al", 3.676, 9.92, 12.906], ["Al", 0.929, 10.841, 13.118], ["Al", 2.991, 3.466, 13.13], ["Sc", 0.275, 4.42, 13.209], ["Al", -1.795, 11.787, 13.218], ["Al", 7.783, 12.76, 13.388], ["Al", 9.806, 5.38, 13.441], ["Sc", 7.07, 6.326, 13.609], ["Al", 5.046, 13.706, 13.623], ["Al", 4.35, 7.266, 13.856], ["Al", 2.326, 14.641, 13.866], ["Al", 3.665, 0.845, 14.044], ["Sc", 1.617, 8.196, 14.086], ["Al", -1.11, 9.151, 14.173], ["Al", 0.945, 1.776, 14.193], ["Al", 10.487, 2.74, 14.374], ["Sc", 8.435, 10.117, 14.382], ["Al", 5.718, 11.054, 14.57], ["Al", 7.761, 3.683, 14.583], ["Sc", 2.99, 11.987, 14.793], ["Al", 5.035, 4.615, 14.795], ["Al", 0.263, 12.925, 15.005], ["Al", 2.291, 5.547, 15.006], ["Al", -0.425, 6.501, 15.155], ["Sc", -2.456, 13.866, 15.155], ["Al", 11.176, 0.098, 15.309], ["Al", 9.119, 7.459, 15.326], ["Al", 6.393, 8.404, 15.515], ["Sc", 8.445, 1.033, 15.535], ["Al", 3.667, 9.345, 15.74], ["Al", 5.719, 1.98, 15.744], ["Sc", 2.989, 2.907, 15.933], ["Al", 0.944, 10.278, 15.946], ["Al", -1.779, 11.231, 16.106], ["Al", 0.265, 3.864, 16.106]], "upper_crystal": {"fills_the_heights_above_A": 16.2, "vectors_A": [[-12.2598, 0.0, 0.0], [4.0866, -14.7345, 0.0], [-5.4488, 1.889, 0.3778]], "atoms_A": [["Sc", 0.265, 12.365, 17.806], ["Al", -2.46, 13.309, 17.995], ["Al", -1.779, 11.231, 16.106], ["Al", -1.779, 10.664, 18.939]]}}, "run_times": ["r²SCAN relaxation of the bulk, in our DFT code (4 atoms): 6 s on 16 vCPUs (AMD EPYC).", "search for the boundary's low forms, on the learned potentials NEP89, PET-MAD-XS and PET-MAD, 5 runs: 7,925 to 7,983 s each on 32 vCPUs (AMD EPYC).", "anneals by molecular dynamics, and relaxations with a learned potential, and not DFT, 3 runs (328 to 340 atoms): 638 to 689 s each on one shared H100.", "r²SCAN relaxation of a form of the boundary, in our DFT code, 21 runs (316 to 340 atoms): 153 to 492 s each on 16 vCPUs (AMD EPYC, AMD EPYC 9755, AMD EPYC 9R45, Intel Xeon, Intel Xeon 6975P-C).", "r²SCAN single points of the grains' perfect crystals, in our DFT code (4 atoms): 13 s on 16 vCPUs (Intel Xeon).", "r²SCAN single point of the bicrystal, in our DFT code, 2 runs (332 atoms): 56 to 77 s each on one H100.", "r²SCAN single points of the grains' perfect crystals, in our DFT code (4 atoms): 14 s on one H100.", "PBEsol relaxation of the bulk, in our DFT code (4 atoms): 6 s on 16 vCPUs (AMD EPYC).", "PBEsol single point of the bicrystal, in our DFT code (332 atoms): 41 s on one H100.", "PBEsol single points of the grains' perfect crystals, in our DFT code (4 atoms): 12 s on one H100.", "RPBE relaxation of the bulk, in our DFT code (4 atoms): 6 s on 16 vCPUs (AMD EPYC).", "RPBE single point of the bicrystal, in our DFT code (332 atoms): 52 s on one H100.", "RPBE single points of the grains' perfect crystals, in our DFT code (4 atoms): 18 s on one H100.", "r²SCAN transmission in our DFT code, 2 runs (484 atoms): 222 to 226 s each on one H100.", "PBEsol transmission in our DFT code (484 atoms): 197 s on one H100.", "LAK transmission in our DFT code (484 atoms): 906 s on one H100."]}